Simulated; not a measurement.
{"formula": "SrThF6", "space_group": "Fm-3m", "property": "spin–orbit splittings at the band edges", "method": {"name": "r²SCAN with spin–orbit coupling", "program": "dft", "known_error": "In our tests on 11 semiconductors with no atom heavier than tellurium, r²SCAN's split-off energies were typically 5% under the measured ones (in Carrier and Wei, arXiv:cond-mat/0403409), while its gaps are usually too narrow, and its spin splittings have had only one test against measurement (Sakano et al., arXiv:1205.3005)."}, "notes": ["The bands, and so the gap, were made self-consistent with spin–orbit coupling, with no atom moved.", "The crystal has an inversion, which with time reversal keeps every level twofold, so no band's spins are split.", "The remaining notes are on the crystal's structure and ground state.", "The gap of a halide in r²SCAN is typically 25 to 35% too narrow, by our tests.", "With spin–orbit coupling a gap in r²SCAN is usually too narrow, so it needn't be nearer the real one than the gap without."], "caution": "The crystal's structure or ground state is in some doubt; see the notes after the results.", "structure": {"cell": {"a": 9.311}, "sites": [["Sr", "4a", 0, 0, 0], ["Th", "4b", 0.5, 0.5, 0.5], ["F", "24e", 0.2596, 0, 0]], "relaxed_in": "r²SCAN", "starting_structure": "a calculated one from the Alexandria database"}, "values": {"r²SCAN_gap_without_the_coupling_eV": 7.58, "r²SCAN_gap_with_the_coupling_eV": 7.3, "valence_top_at": "X", "conduction_bottom_at": "Γ", "valence_spin_splitting_meV": 0, "valence_spin_splitting_coefficient_α_eV_Å": 0, "conduction_spin_splitting_meV": 0, "conduction_spin_splitting_coefficient_α_eV_Å": 0}, "ground_state": {"method": "r²SCAN", "program": "dft", "energy_above_hull_meV_per_atom": 153, "magnetic_order": "none"}, "notes_on_the_results": {"notes": ["Without the coupling, the valence edge at X has three levels within 16 meV. With it, the second pair of levels there lies 14 meV lower than the first, and the third 517 meV lower. The closest fit to one threefold level has a split-off energy of 510 meV. That doesn't count as a value, since without the coupling another level lies only 224 meV beyond them, and may be among those pairs.", "Without the coupling, the conduction edge isn't a threefold level that lies clear of the other bands, so it gets no split-off energy.", "The remaining notes are on the crystal's structure and ground state.", "The crystal lies 153 meV per atom above another structure of this formula, one from our own calculations in space group Cmmm."]}, "run_times": {"this_property": ["r²SCAN+SOC single point with band energies (8 atoms, 4×4×4 k-mesh, with a search for the band edges over many further k-points): 11 s on 16 vCPUs (Intel Xeon)."]}}